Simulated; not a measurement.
{"film": "amorphous InGaZnO₄ of low density (4.75 g/cm³)", "defect": "one added H", "method": "Plane-wave PAW DFT in VASP 6.6.1, with the potentials In_d, Ga_d_GW, Zn, O and H, at 450 eV, in a periodic amorphous cell of about 72 metal atoms, made self-consistent at the one k-point (¼, ¼, ¼). Each run begins with a rough one in PBEsol, which in a charged cell gives a BRMIX warning, as it starts from neutral atoms. Every run is a single point at a structure that r²SCAN relaxed in our DFT code, in a cell that a learned potential had quenched. A defect's structure is a minimum from a search about one site. It needn't be the lowest there, nor its charge the stable one. The cell has one defect for about 100 O, and a uniform background cancels any charge. Its O are matched to the perfect film's by the least movement, which also names any vacant site, and a distance from the defect is from the nearest of that site and its H. r²SCAN and LAK are meta-GGAs, and HSE06 is a screened hybrid. A quadrupole coupling, as NMR sees it, is C_Q = eQV_zz/h, where V_zz is the largest principal value in size of the electric field gradient at the nucleus, with the atoms at rest and no spin. η is that tensor's asymmetry, from 0 to 1, and near 1 the sign of C_Q means little. Q is 2.85783 for ²H, −25.58 for ¹⁷O, 772 for ¹¹⁵In, 107 for ⁷¹Ga and 122 for ⁶⁷Zn, in mb (Pyykkö, Mol. Phys. 116, 1328, 2018), the last good to 8%. The cores are frozen, so their polarisation is left out. The atoms described are any H, any hydroxyl's O, the nearest metal to any H on metal and, where electrons are trapped, the nearby metal or pair of metals whose spheres gain most s electrons in r²SCAN. Beside an H, those must also match the metals that hold the electrons in our DFT code. If that leaves no O or no metal, the most changed one is added, which is that within 4 Å whose 1s level the defect moves most, up or down. In, Ga and Zn count as bonded to O within 2.65, 2.35 and 2.5 Å, and to H within 2.45, 2.2 and 2.25, and H to O within 1.3.", "film's_making": "The film is modelled by 8 cubic, periodic and stoichiometric cells of 168 atoms, with no surface and no hydrogen of their own. A learned potential cooled each from a melt, at 10 K/ps from 1,900 to 700 K, in a swollen box that it then released, which left it less dense, with wider voids. r²SCAN relaxed the cells to zero pressure, though a cube keeps a shear stress of about 1 GPa, and aged them: it put a vacancy (neutral, and +2) or a proton at each O, or a hydride beside each metal atom, relaxed, undid that and relaxed again, and kept any form that was over 0.04 eV lower with no O–O or metal–metal bond. A wider search can still find lower ones. A sputtered or ALD film isn't made so, and its structure may differ.", "known_errors": "Against PySCF's r²SCAN with all electrons in 11 small molecules, the gradients at In, Ga and Zn were on average 10 to 12% too small with the usual potentials, and 2 to 4% with semicore ones, which free the next s and p shells. With either they were about 4% too small at O, and 3% too large at H. In four cells of amorphous InGaZnO₄, semicore potentials raised In's by 10%, Ga's by 9% and Zn's by 4%. No value here is corrected for that. In five defects' cells with the usual potentials, a cutoff of 600 eV or four k-points moved an element's in r²SCAN by under 1% on average. No larger cell was tried, and no second code has repeated a film.", "lab_check": "Against seven measured couplings of Zn, Ga and O in crystalline oxides and hydroxides, r²SCAN's median miss was 20%, which misses our bar of 15%, LAK's 20% and HSE06's 18%. r²SCAN's were 20 to 26% too small at three Ga, 43% at the one Zn, and up to 17% too large at three O. With semicore potentials, which we tried afterwards, its median miss was 18%. We found none at In or H, or in a film.", "series": "Quadrupole couplings: added H atoms in amorphous InGaZnO₄ of low density (4.75 g/cm³)", "cell": {"name": "cell 2, site 107", "atoms_with_no_defect": "In24 Ga24 Zn24 O96", "side_Å": 13.91, "film's_density_g/cm³": 4.75}, "charge": "−1", "hydrogen_is": "H on metal", "atoms_within_4_Å_of_the_defect_or_described_below,_by_their_numbers_in_this_cell,_xyz_in_Å": "H 168: 0.00 0.00 0.00; Zn 67: 0.69 -1.53 -0.04; In 5: 0.47 1.35 -1.26; O 136: -1.69 1.17 -1.74; O 151: 2.53 -1.14 0.28; O 107: -0.38 -2.55 1.17; O 143: 0.33 -0.19 -2.91; O 82: 2.30 1.77 -0.47; O 118: -0.57 3.27 -0.10; O 113: -3.19 -0.93 0.59; In 7: -2.02 -1.76 2.11; O 84: 0.74 -2.97 -1.54; Zn 61: 3.39 0.54 0.52; Ga 41: -1.48 0.05 -3.17; In 20: -2.46 2.57 -0.40", "about_this_form": ["This form came from a search for H on metal, which usually isn't the lowest at this charge: in r²SCAN a hydroxyl beside a metal–metal bond is often lower.", "The film doesn't go back once this defect is undone, so its changes include a lasting rearrangement."], "nuclei": [{"nucleus": "²H of atom 168", "is": "an H on metal", "neighbours_(and_how_many_O_each_metal_has)": "Zn at 1.68 Å (3 O), In at 1.90 Å (5 O); nearest O at 2.69 and 2.79 Å", "C_Q_MHz": {"r²SCAN": 0.055, "LAK": 0.057, "HSE06": 0.057}, "η": {"r²SCAN": 0.48, "LAK": 0.47, "HSE06": 0.48}}, {"nucleus": "¹⁷O of atom 151", "is": "the most changed O within 4 Å", "neighbours_(and_how_many_O_each_metal_has)": "Zn at 1.90 Å (4 O), Zn at 1.91 Å (3 O), In at 2.03 Å (6 O)", "from_the_defect_Å": 2.78, "in_the_perfect_film": "Zn at 1.85 Å (3 O), Zn at 1.91 Å (4 O), In at 2.08 Å (6 O)", "moved_from_there_Å": 0.14, "in_the_perfect_film_in_r²SCAN": {"C_Q_MHz": 5.76, "η": 0.37}, "C_Q_MHz": {"r²SCAN": 4.93, "LAK": 4.37, "HSE06": 5.18}, "η": {"r²SCAN": 0.05, "LAK": 0.07, "HSE06": 0.02}}, {"nucleus": "⁶⁷Zn of atom 67", "is": "the nearest metal to an H on metal", "neighbours": "O at 1.91, 1.91 and 2.08 Å; H at 1.68 Å; nearest metal Ga at 3.12 Å", "from_the_defect_Å": 1.68, "in_the_perfect_film": "O at 1.83, 1.85 and 2.01 Å; nearest metal Ga at 2.89 Å", "moved_from_there_Å": 0.34, "in_the_perfect_film_in_r²SCAN": {"C_Q_MHz": 51.0, "η": 0.59}, "C_Q_MHz": {"r²SCAN": -20.9, "LAK": -21.2, "HSE06": -21.6}, "η": {"r²SCAN": 0.7, "LAK": 0.72, "HSE06": 0.71}}], "other_atoms_within_4_Å": {"columns": "the atom (and its neighbours), its distance from the defect in Å, C_Q in MHz in the perfect film in r²SCAN, the same here in r²SCAN, LAK and HSE06, and η here in r²SCAN", "rows": ["In 5 (5 O and 1 H, was 5 O) 1.90 -324 314 310 332 0.44", "O 136 (In3Ga, was In2Ga) 2.70 4.25 -4.52 -4.20 -4.65 0.65", "O 107 (InZn2) 2.84 5.29 4.21 3.86 4.45 0.33", "O 143 (In2Ga) 2.93 5.11 5.41 5.01 5.62 0.25", "O 82 (InZn2) 2.94 5.74 5.13 4.54 5.35 0.67", "O 118 (In2Ga) 3.32 -4.71 -5.25 -4.95 -5.37 0.83", "O 113 (In2Zn) 3.37 2.97 3.15 2.89 3.28 0.57", "In 7 (5 O) 3.41 411 402 394 424 0.50", "O 84 (InGaZn) 3.42 4.37 4.66 4.33 4.85 0.61", "Zn 61 (4 O) 3.47 13.9 18.0 18.4 18.7 0.36", "Ga 41 (4 O) 3.50 -17.7 -14.4 -14.5 -15.1 0.87", "In 20 (4 O) 3.58 -267 -300 -296 -322 0.83"]}, "run_times": ["r²SCAN ground state, with core levels and field gradients, in VASP, 2 runs (168 to 169 atoms): 542 to 1,048 s each on 16 vCPUs (AMD EPYC, Intel Xeon).", "LAK ground state, with core levels and field gradients, in VASP (169 atoms): 1,225 s on 16 vCPUs (AMD EPYC).", "HSE06 ground state, with core levels and field gradients, in VASP (169 atoms): 3,170 s on 16 vCPUs (AMD EPYC)."]}